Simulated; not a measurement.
{"formula": "SrCr(PO4)2", "space_group": "P-1", "property": "orbital make-up of the electronic states", "method": {"name": "r²SCAN+U (U = 1 eV on Cr), with Löwdin's projections of the states", "program": "our DFT code", "known_error": "In our tests on eleven compounds of Cr to Ni, VASP's U, which acts on other orbitals than our DFT code's, gave the d states 1 to 9 points more of the valence edge, in one made the lowest empty state another band's, and moved the d states' centre up by up to 0.4 eV and the anion's p down by up to 0.6 in the five where those were compared, while another choice of orbitals often changes a share by 10 to 60% of itself."}, "notes": ["Our DFT code projects the states on free atoms' orbitals, made orthogonal by Löwdin's method, and our own script averages over energy, so counts and shares are approximate.", "A shell's centre is the mean energy of the middle 80% of its filled states, over all its element's atoms, and its marks are the means around their 10% and 90% points. Its count includes its share of the bonds, so a formally empty shell has one too.", "What a shell has below the lowest energy that is counted, as in the 2s bands of N, O and F, is left out, so its count can be short.", "Energies are from the valence-band top, and states are counted down to −12 eV. A shell may have gaps between its marks, so its centre is a mean and needn't be a level. Weight in a distant band can pull a mark far out, and the centre too.", "The U lowers the filled states of the shell that it acts on and raises the empty ones, so these figures depend on its size.", "The shares of the highest filled and the lowest empty state are means over any states that are degenerate with them. Those within 0.3 eV can differ, since a flatter band nearby can outweigh that state.", "The rest of the states lies in shells that aren't named, such as most elements' outer s, or in no orbital, as between the atoms. Most metals' empty p shells aren't projected on, so their neighbours' counts and shares take in part of that weight.", "The empty d shell of Sr is projected on for the shares, and not for the counts.", "The d shell of Sr is wide enough to take in part of the neighbours' states, so its weight in the filled states can be too high.", "The remaining notes are on the crystal's structure and ground state.", "r²SCAN+U can choose the wrong magnetic order, or give one to a crystal that really has none."], "caution": "The crystal's structure or ground state is in some doubt; see the notes after the results.", "structure": {"cell": {"a": 5.378, "b": 6.86, "c": 9.006, "alpha": 107.98, "beta": 99.97, "gamma": 99.22}, "sites": [["Sr", "2i", 0.2164, 0.248, 0.4608], ["Cr", "2i", 0.1446, 0.8474, 0.0709], ["P", "2i", 0.1116, 0.5397, 0.2575], ["P", "2i", 0.3663, 0.0423, 0.8073], ["O", "2i", 0.0786, 0.3751, 0.0875], ["O", "2i", 0.1018, 0.5272, 0.6684], ["O", "2i", 0.086, 0.756, 0.2333], ["O", "2i", 0.1419, 0.9764, 0.8861], ["O", "2i", 0.2484, 0.0153, 0.6361], ["O", "2i", 0.3732, 0.5622, 0.3607], ["O", "2i", 0.4159, 0.0886, 0.1914], ["O", "2i", 0.4577, 0.7441, 0.0768]], "relaxed_in": "r²SCAN+U (U = 1 eV on Cr)", "starting_structure": "a calculated one from the Alexandria database"}, "values": {"filled_shells": {"Cr 3d": {"electrons_per_atom": 4.0, "centre_eV": -3.33, "lower_mark_eV": -6.8, "upper_mark_eV": -0.7}, "P 3p": {"electrons_per_atom": 1.0, "centre_eV": -5.41, "lower_mark_eV": -7.1, "upper_mark_eV": -2.5}, "O 2p": {"electrons_per_atom": 5.0, "centre_eV": -3.26, "lower_mark_eV": -6.7, "upper_mark_eV": -0.9}}, "shares_within_0.3_eV_of_the_valence_band_top_percent": {"O 2p": 86, "Cr 3d": 11, "Sr 4d": 1, "the rest": 2}, "shares_within_0.3_eV_of_the_conduction_band_bottom_percent": {"Cr 3d": 53, "O 2p": 42, "P 3p": 1, "the rest": 3}, "shares_of_the_highest_filled_state_percent": {"O 2p": 89, "Cr 3d": 9, "the rest": 2}, "shares_of_the_lowest_empty_state_percent": {"Cr 3d": 56, "O 2p": 38, "P 3p": 2, "the rest": 4}, "other_spins_edge_below_the_valence_band_top_eV": 0.18, "other_spins_edge_above_the_conduction_band_bottom_eV": 1.91, "top_and_bottom_have_opposite_spins": false}, "ground_state": {"method": "r²SCAN+U", "program": "our DFT code", "energy_above_hull_meV_per_atom": 113, "magnetic_order": "ferromagnetic", "kind_of_order_is_decided_in_this_method": false}, "notes_on_the_results": {"notes": ["The remaining notes are on the crystal's structure and ground state.", "Another structure of this formula, one from OQMD in space group C2/m, lies 103 meV per atom below the crystal.", "The magnetic order is undecided, since the lowest states are too close to rank with confidence.", "The gap depends on the order: in r²SCAN+U and on the same k-points, another state, with opposed spins and no net moment, has a gap that is 0.05 eV wider.", "The electrons with a U may settle in several states, and this is the lowest that a search found in this cell.", "In our tests on oxides of tetravalent or pentavalent Cr, so narrow a gap in r²SCAN with a U was typically a quarter of HSE06's. So it may be several times too narrow, though the only one that we could set against measurement was too wide."]}, "run_times": {"this_property": ["Our DFT code, r²SCAN+U single point with density of states, 2 runs (24 atoms, 120 k-points, 693-point k-mesh for the density of states, spin-polarised): 2.7 to 3.5 min each on 16 vCPUs (AMD EPYC).", "Of these, the runs added for the analysis of the shells (methods run: r²SCAN+U) used 43 vCPU-minutes.", "Of these, the runs added for the analysis of the band edges (methods run: r²SCAN+U) used 56 vCPU-minutes.", "A calculation may also rest on runs that weren't added for it."]}}